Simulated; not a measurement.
{"formula": "KZn2Ge2", "space_group": "I4/mmm", "property": "Bader charges", "method": {"name": "r²SCAN, with Bader's analysis of the density", "program": "our DFT code", "known_error": "In our tests on over 100 crystals, our DFT code's and VASP's mean charges of an element differed by 0.01 e in the median, and by about 0.3 e at most, in perchlorates, where our DFT code's match a calculation with all the electrons."}, "notes": ["A Bader charge is not an oxidation state: in a salt it's usually smaller, and in an alloy it also counts how the atoms share the space.", "Our own script averages the atoms' charges, and gives any maximum of the density on a bond between two like atoms of a non-metal or metalloid to those atoms.", "Electrons between the atoms, as in an electride, count as an atom's unless the density has a maximum there."], "values": {"mean_charges_e": {"K": 0.73, "Zn": 0.22, "Ge": -0.58}, "mean_basin_volumes_Å3": {"K": 18.0, "Zn": 17.1, "Ge": 24.9}}, "structure": {"cell": {"a": 4.366, "c": 10.703}, "sites": [["K", "2a", 0, 0, 0], ["Zn", "4d", 0, 0.5, 0.25], ["Ge", "4e", 0, 0, 0.3812]], "relaxed_in": "r²SCAN", "starting_structure": "a calculated one from the Alexandria database"}, "ground_state": {"method": "r²SCAN", "program": "our DFT code", "energy_above_hull_meV_per_atom": 41, "magnetic_order": "none"}, "run_times": {"this_property": ["Our DFT code, r²SCAN single point with Bader charges (5 atoms, 864 k-points): 18 s on 4 vCPUs (Intel Xeon)."]}}